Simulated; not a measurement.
{"formula": "Ti6CoGa2", "space_group": "P-62m", "property": "magnetic ground state among collinear orders", "method": {"name": "r²SCAN", "program": "dft", "known_error": "On metals with no moment on V to Ni or in an f shell in our tests, it told rightly whether a magnet has a net moment or is an antiferromagnet in 4 of 7, gave moments to 7 of 18 that have no magnetic order, and made weak magnets' moments several times too large. Its competing phases and elements may have used any of our builds. Put on one zero, their energies agreed within 0.13 meV per atom in nine of ten, but about one magnetic run in fifty ended in another state."}, "notes": ["The moments are spins alone, and a site's is that within a sphere whose radius is about 0.4 of its atom's shortest bond.", "A label such as Ti1 counts that element's sites, in the structure's order.", "r²SCAN puts the magnetic metals Cr, Fe and Co too low in energy beside many of their compounds, so one that has been made can seem unstable, most of all where that element is among its competing phases.", "r²SCAN can give a metal moments that are too large, or that the real one lacks, and can choose the wrong order."], "caution": "Some of these results are doubtful; see the notes after them.", "values": {"magnetic_order": "antiferromagnetic", "kind_of_order_is_decided_in_this_method": true, "net_moment_μB_per_formula_unit": 0.0, "site_moments_μB": {"Ti1": [0.65, -0.65, 0.46, -0.46]}, "list_of_orders": [{"order": "the ground state's order (spins opposed in all of the Ti1–Ti1 pairs at 3.07 Å)", "energy_meV_per_magnetic_atom": -14.5}, {"order": "parallel spins (no moment on Ti)", "energy_meV_per_magnetic_atom": 0}]}, "structure": {"cell": {"a": 7.31, "c": 3.086}, "sites": [["Ti", "3f", 0.3964, 0, 0], ["Ti", "3g", 0.7488, 0, 0.5], ["Co", "1a", 0, 0, 0], ["Ga", "2d", "1/3", "2/3", 0.5]], "relaxed_in": "r²SCAN", "starting_structure": "a calculated one from the Alexandria database"}, "ground_state": {"method": "r²SCAN", "program": "dft", "energy_above_hull_meV_per_atom": 22}, "notes_on_the_results": {"notes": ["By their coarse meshes of k-points, the list's energies can be several meV off.", "Spins are opposed in all of the Ti1–Ti1 pairs at 3.09 Å and in 2/3 at 3.88 Å.", "This is the lowest state found from six collinear starts. The list's distances and energies, per magnetic atom, are from rougher runs with fewer k-points, on the structure relaxed from parallel spins. With the two compared states relaxed and with the full k-points, this state lies 16.1 meV per magnetic atom below parallel spins. The atoms that count as magnetic here are half of the Ti."]}}